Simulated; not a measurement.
{"subject": "Diffusion of As in place of Si, with one Si vacancy, along the coincidence interface of tetragonal MoSi2(110) with β-Si3N4(0001)", "series": ["Vacancies, alone or with a guest, diffusing along the coincidence interface of tetragonal MoSi2(110) with β-Si3N4(0001), in which the moving element changes", "Diffusion of As in place of Si, with one Si vacancy, along interfaces of MoSi2 (C11b), in which the liner or cap changes"], "method": "Plane-wave PAW r²SCAN, at a cutoff of 510 eV, with no spin–orbit coupling, zero-point energy, tunnelling or entropy. The periodic cell has 110 sites and one defect, 7.8 Å from its images. Its size is fixed, as are the atoms at its second interface, 13.6 Å away through the MoSi2 and 12.1 Å on the other side. The perfect crystal's cell has 81 sites, and meshes that are about as dense. The perfect crystal's lowest form was also relaxed in r²SCAN in a cell of 432 sites. That changes its lowest energy by -0.36 eV in r²SCAN, -0.28 eV in PBEsol and -0.29 eV in RPBE, and the segregation energies count from there. The perfect crystal's barriers are still the smaller cell's. A learned potential proposed the defect's forms and the hops between them, some of several atoms at once, from 4.5 Å into the MoSi2, where heights are negative, to 1.0 Å beyond the interface. Any Si site of the Si3N4 in that zone counted as the wire's do. The guest wasn't tried on the other sites of the Si3N4 or inside that, where it may lie lower. An optimiser of ours then relaxed on r²SCAN's forces the forms that might be lowest, and the forms and saddles of the lowest routes, aiming at 0.03 eV/Å, on 6 k-points and with a Gaussian smearing of 0.25 eV. Those runs had no spin. For some lesser hop it found only a path that stays under the route's top, and no saddle. Hops in which atoms pass from site to site in a ring round the cell, or that take an antisite about half its width from the rest of the defect, were left out. Each relaxed hop was traced from end to end, in steps that move no atom by more than about 1 Å, so a short one may have no points but its ends and its top. No frequencies were calculated. Each energy is a single point on 42 k-points, with a search for lower electronic states, extrapolated from a smearing of 0.15 eV. There the program solves a few k-points and interpolates to the rest, and the search's trials take a coarser mesh. The other methods are such single points on r²SCAN's deciding structures, on 42 k-points, scaled to their own volume of MoSi2: PBEsol (480 eV, lengths × 0.9978) and RPBE (480 eV, lengths × 1.0101). Lengths, charges and moments are r²SCAN's. A route is a chain of hops that carries As on without end, at least partly along the named direction, and its migration barrier is its highest point over that defect's lowest form. A guest and its vacancy or extra atom travel together, within about half the cell's width, so routes on which they part are left out. Of the host's atoms only Si was sent from site to site, so forms and routes with antisites weren't sought, though any that turned up count. They could raise or lower the barrier. Each migration barrier counts from the lowest state in its own cell, so where the interface binds the mover it can have a higher one than the crystal and still carry more.", "known_errors": "In random cases without a gap, a second search, twice as hard and on another potential, changed the easiest direction's value by 0.03 eV on average (2% of the mean value), and by over 0.1 eV in 4 of 32, and the other direction's by 0.02 eV on average (1% of the mean value), and by over 0.1 eV in 3 of 32. In tests, mostly of metals' grain boundaries, a new search in a cell of about twice the area changed the easiest direction's value by 0.15 eV on average (8% of the mean value), and by over 0.1 eV in 7 of 12, and the other direction's by 0.13 eV on average (6% of the mean value), and by over 0.1 eV in 3 of 11. One ordered boundary or interface at 0 K isn't a real one, which is more disordered and has many routes. In MoSi2 and WSi2 a defect's energy can converge slowly with the cell's size. So a weak binding's sign may differ at a lower coverage. ", "lab_check": "This sort missed its lab check, of activation energies along wires' interfaces. Differences between liners or caps were off by 0.39 eV, or 128% of their measured size. Real liners and caps are often amorphous, and ours are crystals.", "clean_interface": {"method": "r²SCAN", "surface_cells_of_wire_and_partner": [3, 1], "angle_between_their_shortest_lattice_vectors_deg": 29.9, "wire_strain_percent": 0, "partner_principal_strains_percent": [3.1, 2.8], "wire_thickness_A": 13.6, "partner_thickness_A": 12.1, "wire_atoms_in_a_full_layer": 9, "wire_atoms_added_at_the_interface": 0, "wires_outer_layers": [{"atoms": 9, "spacing_from_the_partners_first_layer_A": 2.05}], "pairs_across_the_interface": {"Mo-N": {"shortest_A": 2.8}, "Mo-Si": {"shortest_A": 2.46, "within_3.18_A": {"pairs_per_nm2": 5.6, "mean_A": 2.51}}, "Si-N": {"shortest_A": 1.77, "within_2.18_A": {"pairs_per_nm2": 7.5, "mean_A": 1.89}}, "Si-Si": {"shortest_A": 2.51, "within_2.66_A": {"pairs_per_nm2": 7.5, "mean_A": 2.57}}}, "work_of_parting_one_layer_within_the_wire_J_m2": 3.57, "found_by": "learned potentials' searches over translations and the number of the wire's formula units, with the lowest forms relaxed in r²SCAN. The orientation and termination were chosen, and the interface was kept sharp."}, "in_the_perfect_crystal": [{"defect": "As in place of Si, with one Si vacancy", "searched": {"PET-MAD": {"starts": 42, "forms": 11, "paths": 16}, "r²SCAN": {"forms": 3, "paths": 2}}, "forms": [{"form": "A", "As": {"neighbours_A": {"Mo": [2.57, 2.57, 2.57, 2.57, 2.78], "Si": [2.75, 2.75, 2.75, 2.75, 3.22, 3.22, 3.22, 3.22]}, "next_atom_beyond_those_A": 3.96, "Voronoi_volume_A3": 15.5, "from_the_nearest_Si_site_A": 0.18, "Bader_charge_e": -0.56}, "emptiest_Si_site_before_it_was_emptied": {"neighbours_A": {"Si": [2.58, 2.63, 2.63, 2.63, 2.63, 3.2, 3.2, 3.2, 3.2], "Mo": [2.6, 2.6, 2.6, 2.6, 2.62]}, "next_atom_beyond_those_A": 4.11, "Voronoi_volume_A3": 13.4}, "nearest_atom_to_that_site_now_A": 2.4, "As_to_that_A": 2.4, "over_the_lowest_form_eV": {"r²SCAN": 0.0}}, {"form": "B", "As": {"neighbours_A": {"Mo": [2.54, 2.61, 2.64, 2.64, 2.76], "Si": [2.63, 2.63, 2.69, 2.78, 3.04, 3.04, 3.32, 3.32]}, "next_atom_beyond_those_A": 4.07, "Voronoi_volume_A3": 15.3, "from_the_nearest_Si_site_A": 0.17, "Bader_charge_e": -0.5}, "emptiest_Si_site_before_it_was_emptied": {"neighbours_A": {"Si": [2.58, 2.63, 2.63, 2.63, 2.63, 3.2, 3.2, 3.2, 3.2], "Mo": [2.6, 2.6, 2.6, 2.6, 2.62]}, "next_atom_beyond_those_A": 4.11, "Voronoi_volume_A3": 13.4}, "nearest_atom_to_that_site_now_A": 2.45, "As_to_that_A": 2.46, "over_the_lowest_form_eV": {"r²SCAN": 0.18}}, {"form": "C", "As": {"neighbours_A": {"Mo": [2.58, 2.58, 2.63, 2.63, 2.64], "Si": [2.63, 2.64, 2.64, 2.71, 2.71, 3.21, 3.21, 3.33]}, "next_atom_beyond_those_A": 3.99, "Voronoi_volume_A3": 14.0, "from_the_nearest_Si_site_A": 0.06, "Bader_charge_e": -0.58}, "emptiest_Si_site_before_it_was_emptied": {"neighbours_A": {"Si": [2.58, 2.63, 2.63, 2.63, 2.63, 3.2, 3.2, 3.2, 3.2], "Mo": [2.6, 2.6, 2.6, 2.6, 2.62]}, "next_atom_beyond_those_A": 4.11, "Voronoi_volume_A3": 13.4}, "nearest_atom_to_that_site_now_A": 2.46, "As_to_that_A": 3.14, "over_the_lowest_form_eV": {"r²SCAN": 0.35}}], "main_hops": [{"hop": 1, "between_forms": ["B", "B"], "atoms_that_move_A": [["As", 2.3]], "As_at_the_top": {"neighbours_A": {"Mo": [2.4, 2.4], "Si": [2.45, 2.46]}, "next_atom_beyond_those_A": 2.91, "Voronoi_volume_A3": 16.9, "Bader_charge_e": -0.49}, "top_over_its_two_ends_eV": {"r²SCAN": [0.63, 0.63]}, "top_over_the_lowest_form_eV": {"r²SCAN": 0.81}}, {"hop": 2, "between_forms": ["B", "C"], "atoms_that_move_A": [["Si", 2.43]], "Si_at_the_top": {"neighbours_A": {"Mo": [2.37, 2.4], "Si": [2.38, 2.4]}, "next_atom_beyond_those_A": 2.85, "Voronoi_volume_A3": 16.5, "Bader_charge_e": 0.03}, "top_over_its_two_ends_eV": {"r²SCAN": [0.73, 0.56]}, "top_over_the_lowest_form_eV": {"r²SCAN": 0.91}}], "lowest_route_in_any_direction": {"hops_in_a_repeat": 10, "repeat_A": 4.53, "highest_hop": 2, "migration_barrier_eV": {"r²SCAN": 0.91, "PBEsol": 0.91, "RPBE": 0.83}}}], "at_the_interface": [{"defect": "As in place of Si, with one Si vacancy", "searched": {"PET-MAD": {"starts": 164, "forms": 154, "paths": 635}, "r²SCAN": {"forms": 57, "paths": 37, "further_tops_looked_at": 46}}, "forms": [{"form": "A", "As": {"height_A": -1.08, "neighbours_A": {"Mo": [2.5, 2.51, 2.59, 2.7], "Si": [2.71]}, "next_atom_beyond_those_A": 3.22, "Voronoi_volume_A3": 18.8, "from_the_nearest_Si_site_A": 0.38, "Bader_charge_e": -0.57}, "emptiest_Si_site_before_it_was_emptied": {"height_A": -1.25, "neighbours_A": {"Si": [2.49, 2.5, 2.58, 2.73], "Mo": [2.53, 2.59, 2.65, 2.65]}, "next_atom_beyond_those_A": 3.05, "Voronoi_volume_A3": 15.3}, "nearest_atom_to_that_site_now_A": 1.7, "As_to_that_A": 4.43, "host_atoms_well_off_their_sites": 2, "over_the_lowest_form_eV": {"r²SCAN": 0.0}}, {"form": "B", "As": {"height_A": -1.14, "neighbours_A": {"Mo": [2.53, 2.54, 2.61, 2.63], "Si": [2.6, 2.63]}, "next_atom_beyond_those_A": 3.04, "Voronoi_volume_A3": 17.1, "from_the_nearest_Si_site_A": 0.12, "Bader_charge_e": -0.62}, "emptiest_Si_site_before_it_was_emptied": {"height_A": -1.24, "neighbours_A": {"Si": [2.48, 2.53, 2.54, 2.77, 2.98], "Mo": [2.54, 2.55, 2.58, 2.73]}, "next_atom_beyond_those_A": 3.16, "Voronoi_volume_A3": 15.1}, "nearest_atom_to_that_site_now_A": 1.58, "As_to_that_A": 4.36, "host_atoms_well_off_their_sites": 1, "over_the_lowest_form_eV": {"r²SCAN": 0.02}}, {"form": "C", "As": {"height_A": -3.25, "neighbours_A": {"Mo": [2.54, 2.58, 2.58, 2.62, 2.7], "Si": [2.64, 2.65, 2.68, 2.72, 2.75]}, "next_atom_beyond_those_A": 3.27, "Voronoi_volume_A3": 14.2, "from_the_nearest_Si_site_A": 0.09, "Bader_charge_e": -0.57, "moment_muB": 0.0}, "emptiest_Si_site_before_it_was_emptied": {"height_A": -1.25, "neighbours_A": {"Si": [2.49, 2.5, 2.58, 2.73], "Mo": [2.53, 2.59, 2.65, 2.65]}, "next_atom_beyond_those_A": 3.05, "Voronoi_volume_A3": 15.3}, "nearest_atom_to_that_site_now_A": 1.64, "As_to_that_A": 3.91, "host_atoms_well_off_their_sites": 1, "over_the_lowest_form_eV": {"r²SCAN": 0.74}}, {"form": "D", "As": {"height_A": -3.41, "neighbours_A": {"Mo": [2.44, 2.59, 2.59, 2.6, 2.61], "Si": [2.67, 2.68, 2.71, 2.79]}, "next_atom_beyond_those_A": 3.2, "Voronoi_volume_A3": 14.7, "from_the_nearest_Si_site_A": 0.14, "Bader_charge_e": -0.61}, "emptiest_Si_site_before_it_was_emptied": {"height_A": -3.34, "neighbours_A": {"Mo": [2.56, 2.6, 2.61, 2.62, 2.64], "Si": [2.59, 2.62, 2.62, 2.64, 2.98, 3.01, 3.05, 3.21, 3.22]}, "next_atom_beyond_those_A": 4.01, "Voronoi_volume_A3": 13.7}, "nearest_atom_to_that_site_now_A": 2.35, "As_to_that_A": 2.52, "over_the_lowest_form_eV": {"r²SCAN": 0.9}}, {"form": "E", "As": {"height_A": -3.33, "neighbours_A": {"Si": [2.56, 2.67, 2.69, 2.7], "Mo": [2.57, 2.6, 2.62, 2.63, 2.66]}, "next_atom_beyond_those_A": 3.14, "Voronoi_volume_A3": 15.2, "from_the_nearest_Si_site_A": 0.15, "Bader_charge_e": -0.6}, "emptiest_Si_site_before_it_was_emptied": {"height_A": -3.34, "neighbours_A": {"Mo": [2.56, 2.6, 2.61, 2.62, 2.64], "Si": [2.59, 2.62, 2.62, 2.64, 2.98, 3.01, 3.05, 3.21, 3.22]}, "next_atom_beyond_those_A": 4.01, "Voronoi_volume_A3": 13.7}, "nearest_atom_to_that_site_now_A": 2.3, "As_to_that_A": 2.48, "over_the_lowest_form_eV": {"r²SCAN": 1.11}}, {"form": "F", "As": {"height_A": -3.33, "neighbours_A": {"Mo": [2.58, 2.6, 2.6, 2.61, 2.67], "Si": [2.66, 2.69, 2.72, 2.86, 3.0, 3.07, 3.12, 3.29]}, "next_atom_beyond_those_A": 4.01, "Voronoi_volume_A3": 15.1, "from_the_nearest_Si_site_A": 0.09, "Bader_charge_e": -0.5}, "emptiest_Si_site_before_it_was_emptied": {"height_A": -3.36, "neighbours_A": {"Si": [2.5, 2.56, 2.62, 2.64, 2.64], "Mo": [2.57, 2.61, 2.62, 2.62, 2.64]}, "next_atom_beyond_those_A": 3.19, "Voronoi_volume_A3": 13.3}, "nearest_atom_to_that_site_now_A": 2.26, "As_to_that_A": 2.53, "over_the_lowest_form_eV": {"r²SCAN": 1.57}}], "main_hops": [{"hop": 1, "between_forms": ["E", "F"], "atoms_that_move_A": [["As", 2.39]], "As_at_the_top": {"height_A": -3.03, "neighbours_A": {"Mo": [2.42, 2.43, 2.66], "Si": [2.49, 2.71, 2.83, 2.99]}, "next_atom_beyond_those_A": 3.18, "Voronoi_volume_A3": 17.0, "Bader_charge_e": -0.48, "moment_muB": 0.02}, "top_over_its_two_ends_eV": {"r²SCAN": [0.92, 0.46]}, "top_over_the_lowest_form_eV": {"r²SCAN": 2.03}}, {"hop": 2, "between_forms": ["one that isn't listed", "one that isn't listed"], "atoms_that_move_A": [["Si", 2.84]], "Si_at_the_top": {"height_A": -2.08, "neighbours_A": {"Mo": [2.34, 2.37], "Si": [2.4, 2.4]}, "next_atom_beyond_those_A": 2.65, "Voronoi_volume_A3": 15.7, "Bader_charge_e": 0.01}, "top_over_the_lowest_form_eV": {"r²SCAN": 2.04}}, {"hop": 3, "between_forms": ["C", "D"], "atoms_that_move_A": [["Si", 2.82], ["Si", 0.9]], "Si_at_the_top": {"height_A": -2.21, "neighbours_A": {"Si": [2.19, 2.25], "Mo": [2.42, 2.56, 2.62, 2.74]}, "next_atom_beyond_those_A": 3.06, "Voronoi_volume_A3": 15.8}, "top_over_its_two_ends_eV": {"r²SCAN": [1.32, 1.15]}, "top_over_the_lowest_form_eV": {"r²SCAN": 2.06}}, {"hop": 4, "between_forms": ["one that isn't listed", "one that isn't listed"], "atoms_that_move_A": [["Si", 2.4]], "Si_at_the_top": {"height_A": -3.07, "neighbours_A": {"Mo": [2.4, 2.43, 2.65, 2.82], "Si": [2.44, 2.74, 2.79, 2.83]}, "next_atom_beyond_those_A": 3.27, "Voronoi_volume_A3": 16.3, "Bader_charge_e": -0.08}, "top_over_the_lowest_form_eV": {"r²SCAN": 2.07}}, {"hop": 5, "between_forms": ["D", "one that isn't listed"], "atoms_that_move_A": [["Si", 2.65]], "Si_at_the_top": {"height_A": -3.14, "neighbours_A": {"Mo": [2.38, 2.42, 2.77, 2.85], "Si": [2.43, 2.72, 2.73, 2.84]}, "next_atom_beyond_those_A": 3.34, "Voronoi_volume_A3": 16.3, "Bader_charge_e": -0.09, "moment_muB": 0.01}, "top_over_the_lowest_form_eV": {"r²SCAN": 2.07}}], "lowest_route_along_[-111]": {"hops_in_a_repeat": 38, "repeat_A": {"[-111]": 6.81, "the normal to [-111]": 11.75}, "highest_hop": 5, "migration_barrier_eV": {"r²SCAN": 2.07, "PBEsol": 1.87, "RPBE": 1.95}}, "lowest_route_along_the_normal_to_[-111]": {"hops_in_a_repeat": 38, "repeat_A": {"[-111]": 6.81, "the normal to [-111]": 11.75}, "highest_hop": 5, "migration_barrier_eV": {"r²SCAN": 2.07, "PBEsol": 1.87, "RPBE": 1.95}}}], "result": {"in the perfect crystal": {"migration_barrier_eV": {"r²SCAN": 0.91, "PBEsol": 0.91, "RPBE": 0.83}}, "along [-111]": {"migration_barrier_eV": {"r²SCAN": 2.07, "PBEsol": 1.87, "RPBE": 1.95}}, "along the normal to [-111]": {"migration_barrier_eV": {"r²SCAN": 2.07, "PBEsol": 1.87, "RPBE": 1.95}}, "segregation_energy_eV_negative_if_bound": {"r²SCAN": -0.61, "PBEsol": -0.49, "RPBE": -0.57}, "easiest_top_over_the_lowest_state_in_the_perfect_crystal_eV": {"r²SCAN": 1.46, "PBEsol": 1.38, "RPBE": 1.38}, "easiest_direction_less_the_perfect_crystal_eV": {"r²SCAN": 1.16, "PBEsol": 0.96, "RPBE": 1.12}, "agreement": "The methods agree on the sign. In r²SCAN, PBEsol and RPBE the migration barrier is higher along the interface. They span 0.20 eV, or 17% of the largest.", "with_the_segregation_energy_counted": {"about": "That difference plus the segregation energy is the change in the activation energy of the flux that this defect carries, while it's dilute and in equilibrium with the perfect crystal. A strongly bound one soon fills its sites, and then gains less. Another defect may carry more.", "easiest_direction_less_the_perfect_crystal_eV": {"r²SCAN": 0.55, "PBEsol": 0.46, "RPBE": 0.55}, "agreement": "The methods agree on the sign. In r²SCAN, PBEsol and RPBE that flux has a higher activation energy along the interface. They span 0.09 eV, or 16% of the largest."}, "log10_rates": {"about": "The common logarithm of (kT/h) exp(−E/kT), per second, with that migration barrier as E. The prefactor is assumed, and entropies and correlation are left out, so it may be off by a few powers of ten. It's for a defect that is already there.", "at_100_C": {"easiest direction": {"r²SCAN": -15.1, "PBEsol": -12.4, "RPBE": -13.4, "spread": 2.7}, "perfect crystal": {"r²SCAN": 0.6, "PBEsol": 0.6, "RPBE": 1.7, "spread": 1.1}}, "at_400_C": {"easiest direction": {"r²SCAN": -2.4, "PBEsol": -0.9, "RPBE": -1.5, "spread": 1.5}, "perfect crystal": {"r²SCAN": 6.3, "PBEsol": 6.3, "RPBE": 6.9, "spread": 0.6}}}}, "structures": {"of": "As in place of Si, with one Si vacancy, at the interface, relaxed in r²SCAN", "cell_A": [[6.7653, 3.9183, 0.0], [-6.7868, 3.9183, 0.0], [-1.0811, -1.0037, 25.6823]], "interface_at_z_A": 12.84, "symbols": "Mo Mo Mo N N N N N N N N Si Si Si Si Si Si Si Si Si Si Si Si Mo Mo Mo Mo Mo Mo Mo Mo Mo Mo Mo Mo Mo Mo Mo N N N N N N N N N N N N N N N N N N N N N N N N Si Si Si Si Si Si Si Si Si Si Si Si Si Si Si Si Si Si Si Si Si Si Si Si Si Si Si Si Si Si Si Si Si Si Si Si Si Si Si Si Si Si Si Si Si Si As", "lowest_form_A": [[5.3, 3.44, 0.5], [-3.77, 3.5, 0.37], [0.75, 3.45, 0.59], [2.17, 3.88, 22.61], [-4.62, 2.76, 22.4], [-0.24, 2.46, 22.42], [4.63, 2.5, 22.41], [-2.33, 3.89, 23.9], [-2.3, 1.15, 23.78], [0.05, 5.4, 23.95], [2.05, 1.28, 23.81], [0.76, 0.9, 0.51], [-2.58, 1.0, 25.52], [-1.41, 4.76, 0.24], [1.74, 1.27, 25.55], [3.09, 4.74, 0.55], [0.94, 5.97, 0.06], [1.09, 5.27, 22.54], [1.5, 2.25, 22.48], [3.91, 4.12, 22.48], [-1.15, 2.48, 23.9], [-1.73, 5.63, 23.9], [-4.08, 3.58, 23.82], [-0.35, 5.38, 2.69], [-2.6, 1.48, 2.72], [1.92, 1.45, 2.71], [0.81, 3.39, 4.94], [5.33, 3.39, 4.93], [-3.7, 3.4, 4.92], [1.98, 1.41, 7.14], [-0.3, 5.32, 7.14], [-2.54, 1.41, 7.15], [-3.69, 3.32, 9.4], [0.9, 3.32, 9.35], [5.41, 3.36, 9.35], [-2.5, 1.16, 11.54], [1.89, 1.42, 11.57], [-0.14, 5.36, 11.56], [2.05, 3.97, 13.89], [-4.65, 2.84, 13.87], [-0.38, 2.6, 13.92], [4.4, 2.51, 13.95], [-2.44, 3.94, 15.21], [-2.38, 1.07, 15.34], [0.02, 5.44, 15.33], [1.82, 1.41, 15.32], [2.1, 3.92, 16.71], [-4.68, 2.88, 16.71], [-0.38, 2.5, 16.74], [-2.2, 6.41, 16.76], [-2.4, 3.91, 18.16], [-2.38, 1.03, 18.18], [0.08, 5.36, 18.18], [1.88, 1.42, 18.16], [2.14, 3.9, 19.63], [-4.66, 2.86, 19.58], [-0.34, 2.46, 19.59], [4.64, 2.47, 19.6], [-2.36, 3.89, 21.07], [-2.35, 1.03, 21.03], [0.11, 5.32, 21.07], [1.94, 1.39, 21.02], [-4.86, 2.78, 2.64], [-0.35, 0.15, 2.64], [-0.36, 2.76, 2.69], [-2.62, 4.07, 2.56], [4.18, 2.75, 2.64], [1.92, 4.07, 2.69], [3.08, 4.71, 4.9], [0.79, 6.0, 4.9], [0.83, 0.78, 4.89], [-1.45, 2.09, 4.93], [-1.45, 4.7, 4.88], [3.08, 2.09, 4.92], [4.23, 2.72, 7.18], [1.96, 4.02, 7.17], [-4.79, 2.72, 7.16], [-0.29, 0.1, 7.17], [-0.28, 2.72, 7.19], [-2.56, 4.02, 7.21], [-1.4, 4.64, 9.52], [3.16, 2.0, 9.47], [3.11, 4.63, 9.42], [0.85, 5.93, 9.32], [0.86, 0.73, 9.41], [-1.4, 2.08, 9.44], [-1.04, 3.15, 12.36], [4.26, 1.69, 12.38], [1.98, 3.97, 11.91], [-3.82, 3.11, 12.3], [0.95, 5.42, 13.84], [1.36, 2.28, 13.88], [3.86, 4.19, 13.88], [-1.39, 2.52, 15.3], [-1.74, 5.56, 15.3], [-4.2, 3.75, 15.27], [1.05, 5.36, 16.73], [1.37, 2.31, 16.74], [3.86, 4.11, 16.75], [-1.36, 2.48, 18.18], [-1.68, 5.53, 18.17], [-4.16, 3.73, 18.15], [1.09, 5.32, 19.62], [1.42, 2.28, 19.61], [3.9, 4.09, 19.61], [-1.31, 2.46, 21.04], [-1.65, 5.51, 21.03], [-4.13, 3.69, 21.0], [-0.28, 0.01, 11.76]], "top_of_the_easiest_route_A": [[5.3, 3.44, 0.5], [-3.77, 3.5, 0.37], [0.75, 3.45, 0.59], [2.17, 3.88, 22.61], [-4.62, 2.76, 22.4], [-0.24, 2.46, 22.42], [4.63, 2.5, 22.41], [-2.33, 3.89, 23.9], [-2.3, 1.15, 23.78], [0.05, 5.4, 23.95], [2.05, 1.28, 23.81], [0.76, 0.9, 0.51], [-2.58, 1.0, 25.52], [-1.41, 4.76, 0.24], [1.74, 1.27, 25.55], [3.09, 4.74, 0.55], [0.94, 5.97, 0.06], [1.09, 5.27, 22.54], [1.5, 2.25, 22.48], [3.91, 4.12, 22.48], [-1.15, 2.48, 23.9], [-1.73, 5.63, 23.9], [-4.08, 3.58, 23.82], [-0.36, 5.39, 2.72], [-2.62, 1.49, 2.74], [1.91, 1.47, 2.74], [0.77, 3.42, 4.97], [5.31, 3.42, 4.97], [-3.73, 3.42, 4.96], [1.95, 1.45, 7.17], [-0.34, 5.37, 7.22], [-2.61, 1.44, 7.15], [-3.71, 3.38, 9.45], [0.88, 3.53, 9.47], [5.27, 3.3, 9.5], [-2.5, 1.38, 11.52], [1.86, 1.46, 11.41], [-0.32, 5.39, 11.74], [2.18, 3.89, 13.81], [-4.76, 2.75, 13.92], [-0.17, 2.49, 13.97], [4.67, 2.58, 13.72], [-2.38, 3.89, 15.1], [-2.32, 1.07, 15.3], [0.03, 5.3, 15.34], [2.0, 1.37, 15.31], [2.15, 3.9, 16.66], [-4.64, 2.84, 16.7], [-0.32, 2.45, 16.72], [-2.15, 6.38, 16.65], [-2.37, 3.88, 18.1], [-2.34, 1.0, 18.14], [0.11, 5.34, 18.17], [1.93, 1.4, 18.15], [2.16, 3.88, 19.61], [-4.63, 2.84, 19.57], [-0.32, 2.44, 19.58], [4.66, 2.45, 19.56], [-2.35, 3.88, 21.06], [-2.34, 1.01, 21.01], [0.12, 5.32, 21.06], [1.95, 1.39, 21.02], [-4.87, 2.79, 2.66], [-0.37, 0.16, 2.66], [-0.37, 2.78, 2.7], [-2.63, 4.09, 2.57], [4.17, 2.77, 2.67], [1.9, 4.08, 2.71], [3.05, 4.74, 4.94], [0.77, 6.03, 4.95], [0.8, 0.81, 4.92], [-1.47, 2.12, 4.96], [-1.47, 4.73, 4.93], [3.04, 2.11, 4.96], [4.2, 2.75, 7.19], [1.9, 4.06, 7.18], [-4.88, 2.8, 7.23], [-0.34, 0.16, 7.31], [-0.32, 2.74, 7.29], [-2.58, 4.02, 7.24], [-1.4, 4.63, 9.5], [3.08, 2.02, 9.37], [0.76, 6.13, 9.56], [-0.31, 1.48, 9.7], [-0.45, 2.73, 12.25], [-2.55, 3.97, 11.58], [4.13, 2.52, 11.93], [2.0, 4.03, 11.88], [-4.81, 2.93, 12.15], [-0.28, 0.12, 11.72], [1.0, 5.25, 13.92], [1.54, 2.16, 13.83], [4.0, 4.27, 13.79], [-1.29, 2.5, 15.26], [-1.71, 5.53, 15.16], [-4.13, 3.66, 15.23], [1.09, 5.32, 16.74], [1.45, 2.26, 16.71], [3.92, 4.08, 16.7], [-1.32, 2.45, 18.14], [-1.66, 5.51, 18.11], [-4.13, 3.7, 18.13], [1.1, 5.31, 19.61], [1.45, 2.26, 19.59], [3.92, 4.07, 19.58], [-1.3, 2.45, 21.03], [-1.64, 5.51, 21.01], [-4.12, 3.68, 21.0], [3.12, 4.76, 9.44]]}, "run_times": ["search for forms and paths on the learned potential PET-MAD (109 atoms): 3,176 s on 16 vCPUs (AMD EPYC).", "r²SCAN relaxations of forms, paths and saddles in the DFT code, 21 runs (109 atoms): 27 to 319 s each on one H100.", "force constants on the learned potential PET-MAD, from which DFT's optimiser starts, 16 runs (109 atoms): 33 to 173 s each on 8 vCPUs (AMD EPYC, Intel Xeon).", "search for forms and paths on the learned potential PET-MAD, 18 runs (80 to 109 atoms): 2 to 1,588 s each on 8 vCPUs (AMD EPYC, Intel Xeon).", "r²SCAN single point, with a search for lower electronic states, in the DFT code, 18 runs (80 to 110 atoms): 231 to 1,110 s each on 8 vCPUs (AMD EPYC, AMD EPYC 9755, Intel Xeon).", "r²SCAN single point, with a search for lower electronic states, in the DFT code, in which at least one calculation stopped for want of memory, 2 runs (109 atoms): 746 to 1,107 s each on 8 vCPUs (AMD EPYC 9755).", "r²SCAN single point, with a search for lower electronic states, in the DFT code, 4 runs (109 to 432 atoms): 34 to 69 s each on one H100.", "PBEsol stresses of the perfect crystal, for its lattice, in the DFT code (3 atoms): 20 s on 16 vCPUs (AMD EPYC).", "PBEsol single point, with a search for lower electronic states, in the DFT code, 10 runs (80 to 110 atoms): 78 to 640 s each on 8 vCPUs (AMD EPYC, AMD EPYC 9755, Intel Xeon).", "RPBE stresses of the perfect crystal, for its lattice, in the DFT code (3 atoms): 19 s on 16 vCPUs (AMD EPYC).", "RPBE single point, with a search for lower electronic states, in the DFT code, 10 runs (80 to 110 atoms): 99 to 384 s each on 8 vCPUs (AMD EPYC, AMD EPYC 9755, Intel Xeon).", "r²SCAN relaxations of forms, paths and saddles in the DFT code, 3 runs (80 atoms): 260 to 942 s each on 8 vCPUs (AMD EPYC 9755).", "r²SCAN relaxation (80 atoms): 180 s on 8 vCPUs (Intel Xeon).", "rev-vdW-DF2 stresses of the perfect crystal, for its lattice, in the DFT code (3 atoms): 36 s on 16 vCPUs (Intel Xeon).", "rev-vdW-DF2 single point, with a search for lower electronic states, in the DFT code, 2 runs (80 to 81 atoms): 107 to 112 s each on 8 vCPUs (AMD EPYC).", "r²SCAN relaxation (431 atoms): 18 s on one H100.", "PBEsol single point, with a search for lower electronic states, in the DFT code, 2 runs (431 to 432 atoms): 22 to 35 s each on one H100.", "RPBE single point, with a search for lower electronic states, in the DFT code, 2 runs (431 to 432 atoms): 21 to 32 s each on one H100.", "rev-vdW-DF2 single point, with a search for lower electronic states, in the DFT code, 2 runs (431 to 432 atoms): 26 to 34 s each on one H100."]}